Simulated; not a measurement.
{"formula": "C12H18Cl2N2PdS", "space_group": "P-1", "property": "Bader charges", "method": {"name": "r²SCAN+rVV10, with Bader's analysis of the density", "program": "our DFT code", "known_error": "In our tests on over 100 crystals, our DFT code's and VASP's mean charges of an element differed by 0.01 e in the median, and by about 0.3 e at most, in perchlorates, where our DFT code's match a calculation with all the electrons."}, "notes": ["Sites are numbered by element in the order of the structure's list, and are given only where an element's atoms differ by 0.05 e or more.", "A Bader charge is not an oxidation state: in a salt it's usually smaller, and in an alloy it also counts how the atoms share the space.", "Our own script averages the atoms' charges, and gives any maximum of the density on a bond between two like atoms of a non-metal or metalloid to those atoms.", "The remaining notes are on the crystal's structure and ground state.", "In a crystal of molecules, the gap in r²SCAN+rVV10 was typically 35 to 45% narrower than by G₀W₀ in our tests."], "structure": {"cell": {"a": 7.924, "b": 8.323, "c": 11.28, "alpha": 93.62, "beta": 101.94, "gamma": 100.07}, "sites": [["N", "2i", 0.2322, 0.3748, 0.1833], ["N", "2i", 0.2643, 0.0118, 0.4085], ["H", "2i", 0.0937, 0.2467, 0.7576], ["H", "2i", 0.0929, 0.352, 0.5555], ["H", "2i", 0.1191, 0.58, 0.1476], ["H", "2i", 0.1478, 0.7817, 0.6241], ["H", "2i", 0.1581, 0.4741, 0.018], ["H", "2i", 0.2028, 0.4947, 0.3426], ["H", "2i", 0.2942, 0.2559, 0.0337], ["H", "2i", 0.3109, 0.3267, 0.3657], ["H", "2i", 0.3708, 0.0142, 0.5914], ["H", "2i", 0.3607, 0.7428, 0.0758], ["H", "2i", 0.3869, 0.7742, 0.2964], ["H", "2i", 0.4016, 0.2272, 0.7289], ["H", "2i", 0.4172, 0.138, 0.2843], ["H", "2i", 0.4184, 0.5118, 0.6798], ["H", "2i", 0.435, 0.0508, 0.1402], ["H", "2i", 0.4822, 0.3517, 0.1453], ["H", "2i", 0.4794, 0.5842, 0.0859], ["H", "2i", 0.4848, 0.4023, 0.565], ["Pd", "2i", 0.0095, 0.7879, 0.8359], ["C", "2i", 0.0047, 0.8088, 0.3225], ["C", "2i", 0.0067, 0.7512, 0.4355], ["C", "2i", 0.1395, 0.8243, 0.5346], ["C", "2i", 0.1374, 0.9389, 0.3153], ["C", "2i", 0.2137, 0.5197, 0.1132], ["C", "2i", 0.2647, 0.9542, 0.5166], ["C", "2i", 0.3025, 0.4338, 0.3152], ["C", "2i", 0.3491, 0.2799, 0.1316], ["C", "2i", 0.36, 0.1214, 0.1867], ["C", "2i", 0.3873, 0.6396, 0.1275], ["C", "2i", 0.4683, 0.6969, 0.2616], ["C", "2i", 0.4788, 0.5526, 0.3383], ["S", "2i", 0.1386, 1.0035, 0.1655], ["Cl", "2i", 0.1664, 0.5809, 0.8048], ["Cl", "2i", 0.2631, 0.986, 0.8701]], "relaxed_in": "r²SCAN+rVV10", "starting_structure": "a measured one from the Crystallography Open Database"}, "values": {"mean_charges_e": {"N": -1.15, "H": 0.06, "Pd": 0.6, "C": 0.14, "S": 0.15, "Cl": -0.58}, "charges_of_unlike_sites_e": {"N1": -0.99, "N2": -1.31, "H1": 0.11, "H2": 0.07, "H3": 0.05, "H4": 0.11, "H5": 0.06, "H6": 0.04, "H7": 0.06, "H8": 0.04, "H9": 0.08, "H10": 0.04, "H11": -0.01, "H12": 0.02, "H13": 0.1, "H14": 0.02, "H15": 0.13, "H16": 0.08, "H17": 0.0, "H18": 0.01, "C1": 0.01, "C2": -0.03, "C3": -0.03, "C4": 0.46, "C5": 0.27, "C6": 0.55, "C7": 0.28, "C8": 0.28, "C9": -0.13, "C10": 0.01, "C11": 0.02, "C12": 0.0}, "mean_basin_volumes_Å3": {"N": 12.0, "H": 6.3, "Pd": 19.9, "C": 9.3, "S": 20.2, "Cl": 30.7}}, "ground_state": {"method": "r²SCAN+rVV10", "program": "our DFT code", "energy_above_hull_meV_per_atom": 198, "magnetic_order": "none"}, "run_times": {"this_property": ["Our DFT code, r²SCAN+rVV10 single point with Bader charges (72 atoms, 72 k-points): 32 s on 16 vCPUs (AMD EPYC)."]}}